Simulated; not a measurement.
{"title": "A matched pair for the selective deposition of Ru: Ru(PhEt)(Et-chd), with no inhibitor, on Ru(0001) and on ZrO₂", "precursor": "Ru(PhEt)(Et-chd) [(1-ethyl-1,4-cyclohexadiene)(ethylbenzene)ruthenium]", "co-reactant": "H₂ [hydrogen]", "series": ["Selective deposition: each precursor, with no inhibitor, on two surfaces. The first is bare Ru(0001), and the second is hydroxylated monoclinic ZrO₂(-111), with 4.5 bridging OH per nm²", "Selective deposition: Ru(PhEt)(Et-chd) [(1-ethyl-1,4-cyclohexadiene)(ethylbenzene)ruthenium], with no inhibitor, on two surfaces. The first is bare Ru(0001), and the second is each member in turn"], "method": "Plane-wave PAW DFT, on periodic slabs. Learned potentials quenched any glass and proposed the poses and paths, and r²SCAN+rVV10 refined the lowest, so it gives the structures, bond lengths and charges. The other functionals' energies are single points on those structures, with hybrids only where the slab has a gap. A lower pose or path may exist, and only a few sorts of first reaction were searched.", "known_errors": "Such calculations failed our test of whether they predict a measured selectivity. A kinetic rule, which we fixed beforehand, turned their energies into a call of growth on one surface, on the other, or with no selectivity. It was right for 22 of 50 published cases (44%), where always saying “no selectivity” is right for 25. Of the 25 selective cases it got 6 and had 3 backwards, and it called 9 of the other 25 selective. Where all the functionals agreed it was right for 19 of 38. On 24 further cases it got 11, as does that same guess. This tests the slabs, the energies and that rule together, and says nothing of any one energy's accuracy. The simpler comparisons of rates that are given here weren't tested themselves, and neither they nor the methods' agreement should be read as a forecast of whether or where a film grows. Each surface is one small, ideal patch, which is taken to stay as it is. A rate is that of the most reactive site that was found, however scarce, so a face with few such sites can seem as reactive as one with many. Steps, grain boundaries, dirt, later reactions, the precursor's decomposition in the gas and the growth of nuclei are left out, so a ratio of first steps' rates isn't a film's selectivity. This method's transition states missed our check against measurements: r²SCAN+rVV10 put 18 of 19, mostly of small molecules on silicon and metals, lower against the gas than experiments do, and was off by 0.38 eV on average (76% of their mean size, or 3.7 decades in a rate at 250 °C), and rev-vdW-DF2 by 0.30 eV (59%). A second check judged r²SCAN+rVV10's mean errors by pass marks that we fixed beforehand. Its measurements are mostly of small molecules, and its desorptions mostly of weakly bound ones, near 200 K. The 55 free-energy barriers to desorption from metals were 22% off, mostly too high, which passes, but is no better than guessing one value for all (rev-vdW-DF2 was 30% off, mostly too low, and misses). Without Au and Ag r²SCAN+rVV10's error is 32%, which would miss. The 31 on bare oxides and graphite were 18% off, which passes (rev-vdW-DF2 was 29% off, and misses). The 20 prefactors of desorption were 1.5 decades off, mostly too high, which only just passes, but is no better than guessing one value for all. The 16 free-energy barriers to a first reaction on metals were 26% off, mostly too low, which misses (rev-vdW-DF2 was 26% off, mostly too low, and misses). The 14 free-energy barriers to a layer's decomposition on metals were 51% off, mostly too high, which misses, and is no better than guessing one value for all (rev-vdW-DF2 was 50% off, and misses). The worst was four times too high, in a perfect layer that left its fragments no free site, and 3 more layers gave no value. The 10 chances that a precursor reacts at a collision were 4.2 decades off, too high in 8, which misses, and is no better than guessing one value for all (rev-vdW-DF2 was 4.0 decades off, too high in 8, and misses). About half of those references are our estimates from the dose that saturates a face, whereas the calculation is for its best site. The 12 chances that H₂ or CH₄ reacts at a collision with a metal were 1.6 decades off, too high in 12, which passes (rev-vdW-DF2 was 1.0 decades off, too high in 10, and passes). The 43 full layers' densities were 27% off, which misses. On metals the outcome was right for 42 of 43 molecules that react on heating, and 18 of 27 that leave whole, which misses. Another 5 of its slowest cases hadn't ended. No rate was checked for a precursor of Mo, Ru or Hf, on a native oxide, or for any precursor on a layer.", "definitions": "Energies are electronic ones, in eV, with no zero-point term. A binding energy, a top and a reaction energy count from the surface and the molecule apart, and are negative where they lie lower. A reaction's top is its highest saddle, or what stands in for one, and its products may lie higher still. Its barrier is that top above the whole molecule's bound state, as it's given. No barrier was searched between that state and the gas or a path's start, so the desorption barrier is taken as the binding's size. A reaction's values are those of the site where its path was followed, and its product may lie lower at another. A table of the fastest reaction's rates takes each method's own fastest at each temperature. A star marks what is bound to the surface, and ·H a molecule or ligand that has taken up a hydrogen.", "rates": {"about": "Rates are by transition-state theory, from each named method's energies on r²SCAN+rVV10's structures, with a value for each temperature. The spread is the range of the methods' logarithms. rev-vdW-DF2 and optB88-vdW are close kin, so their agreement shows little. Gases are ideal, with their translation, rigid rotation, symmetry number and spin. Calculated vibrations are r²SCAN+rVV10's harmonic ones, of the whole molecule and of the surface's light atoms that it engages. A small imaginary one counts as real, and any under 50 cm⁻¹ is raised to that. Estimated vibrations come from a rule of ours, which turns a gas's rigid motions into soft vibrations and is fitted to calculated ones, so their prefactors are only typical ones. On 919 calculated states, most of them outside that fit, it misses the free energy's thermal part by 12% on average (about 13-fold in a rate at 280 °C), and by far more with bulky ligands, so it's shifted to match a like calculated state where there is one. Every site is taken to cover 0.2 nm², to match the calculated one, to ignore its neighbours and to trap each molecule that strikes it while it's empty. Desorption follows from that by detailed balance. “At once” marks a constant over kT/h, about 10¹³ s⁻¹, where this theory fails and no spread is given. A reaction's rate is how fast an unreacted site is converted for good, if that were its only reaction. A product can fall back until its by-product leaves, or until a further step uses it up, which is assumed to take a second. Only the time that a site spends unreacted is counted, so a rate can exceed that step's. An H atom that splits off an arriving molecule on a metal is assumed not to return. The rate includes the wait for a molecule, so it can't exceed the collisions, and methods that all reach that limit may still differ on the barrier. Tunnelling, other conformers and a weakly bound molecule's free gliding are left out, so the spread isn't the whole error. These are single steps on an ideal face, and not rates of growth.", "celsius": [150, 250, 350], "pressures_Pa": {"precursor": 10, "co-reactant": 100}}, "surfaces": {"Ru(0001)": {"is": "bare Ru(0001)", "work_function_eV": {"r²SCAN+rVV10": 5.15}}, "ZrO₂": {"is": "hydroxylated monoclinic ZrO₂(-111), with 4.5 bridging OH per nm²", "note": "Every OH bridges two Zr, whereas half of those on the like face of HfO₂ are terminal, so the two differ in their sites as well as their cation.", "slab's_band_edges_from_the_vacuum_eV": {"r²SCAN+rVV10": {"highest_filled": -6.52, "lowest_empty": -2.09}, "HSE06-D3(BJ)": {"highest_filled": -7.22, "lowest_empty": -1.67}}}}, "precursor_on_the_clean_surfaces": {"Ru(0001)": {"cell": "1.01 nm², 64 atoms before the gas, 3×3 k-points and 510 eV", "doubts": ["Some of these results are doubtful; see the notes after them."], "whole_molecule": {"held_by": "4 bonds between its Ru and the face's Ru and 4 bonds between its C and the face's Ru", "shortest_distances_Å": {"its Ru to the face's Ru": 2.38, "its C to the face's Ru": 2.14}, "its_most_stretched_bond": "Ru–C, by 91%", "bader_charge_of_the_bound_molecule_e": -0.54, "binding_energy_eV": {"r²SCAN+rVV10": -3.4, "rev-vdW-DF2": -2.82, "optB88-vdW": -2.79, "spread": "0.61 eV (18%)"}, "vibrations": "calculated", "desorption": {"log10_prefactor_per_second_at_250_C": 18.6, "log10_rate_constant_per_second": {"r²SCAN+rVV10": [-23.3, -15.2, -9.8], "rev-vdW-DF2": [-16.3, -9.6, -5.1], "optB88-vdW": [-16.0, -9.3, -4.9], "spread": [7.3, 5.9, 4.9]}}}, "fastest_reaction_by_r²SCAN+rVV10_at_250_C": {"equation": "Ru(PhEt)(Et-chd) → Ru(PhEt)* + Et-chd*", "doubts": ["Some of these results are doubtful; see the notes after them."], "sort": "scission of its Ru–Et-chd bond", "lengths_at_its_top_Å": {"Ru–C, parting": 2.86}, "bader_charge_of_the_gas's_atoms_at_its_end_e": -0.43, "barrier_eV": {"r²SCAN+rVV10": 1.29, "rev-vdW-DF2": 1.16, "optB88-vdW": 0.97, "spread": "0.32 eV (25%)"}, "reaction_energy_eV": {"r²SCAN+rVV10": -4.92, "rev-vdW-DF2": -4.2, "optB88-vdW": -4.24, "spread": "0.72 eV (15%)"}, "vibrations": "calculated", "log10_prefactor_per_second_at_250_C": 14.5, "notes_on_the_results": {"doubts": ["Its saddle is that of one stage of the reaction, and wasn't joined to the reactants and the product, so a higher one may lie on the way.", "On its path the molecule comes near its periodic image, so the values include that contact."]}}, "notes_on_the_results": {"doubts": ["The bound molecule comes within 2.3 Å of its periodic image, so its energy includes that contact.", "The bound molecule has a bond far longer than in the gas (Ru–C, by 91%), so it's only loosely called whole. Its binding, and the barriers that count from it, are those of a molecule that has already opened or partly come apart."]}}}, "co_reactant_on_the_clean_surface": {"Ru(0001)": {"cell": "1.01 nm², 64 atoms before the gas, 3×3 k-points and 510 eV", "doubts": ["Some of these results are doubtful; see the notes after them."], "whole_molecule": {"held_by": "2 bonds between its H and the face's Ru", "shortest_distances_Å": {"its H to the face's Ru": 1.7}, "its_most_stretched_bond": "H–H, by 28%", "bader_charge_of_the_bound_molecule_e": -0.07, "binding_energy_eV": {"r²SCAN+rVV10": -0.68, "rev-vdW-DF2": -0.51, "optB88-vdW": -0.43, "spread": "0.25 eV (37%)"}, "vibrations": "calculated", "desorption": {"log10_prefactor_per_second_at_250_C": 14.7, "log10_rate_constant_per_second": {"r²SCAN+rVV10": [7.1, 8.5, 9.5], "rev-vdW-DF2": [9.1, 10.2, 10.9], "optB88-vdW": [10.1, 11.0, 11.6], "spread": [3.0, 2.5, 2.1]}}}, "fastest_reaction_by_r²SCAN+rVV10_at_250_C": {"equation": "H₂ → H* + H*", "doubts": ["Some of these results are doubtful; see the notes after them."], "sort": "scission of its H–H bond", "lengths_at_its_top_Å": {"H–H, parting": 1.17}, "bader_charge_of_the_gas's_atoms_at_its_end_e": -0.56, "barrier_eV": {"r²SCAN+rVV10": 0.02, "rev-vdW-DF2": 0.03, "optB88-vdW": 0.04, "spread": "0.02 eV"}, "top_eV": {"r²SCAN+rVV10": -0.66, "rev-vdW-DF2": -0.48, "optB88-vdW": -0.38, "spread": "0.28 eV (42%)"}, "reaction_energy_eV": {"r²SCAN+rVV10": -1.38, "rev-vdW-DF2": -1.17, "optB88-vdW": -1.04, "spread": "0.34 eV (25%)"}, "vibrations": "calculated", "notes_on_the_results": {"doubts": ["By r²SCAN+rVV10 at 250 °C its H could return within a second, so its rate holds only if that H is carried off."]}}, "log10_rate_of_the_fastest_reaction_per_site_per_second": {"r²SCAN+rVV10": [6.3, 6.2, 6.2], "rev-vdW-DF2": [6.3, 6.2, 6.2], "optB88-vdW": [6.3, 6.2, 6.2], "spread": [0.0, 0.0, 0.0]}, "notes_on_the_results": {"doubts": ["The bound molecule has a bond far longer than in the gas (H–H, by 28%), so it's only loosely called whole."]}}}, "comparison": {"about": "These are calculated steps on ideal slabs, and no forecast of whether or where a film grows, even where the methods agree. A rule that we built on such steps called 22 of 50 published cases of selective deposition rightly (44%), where always saying “no selectivity” gets 25. What follows comes from the same states as the rates above. The precursor's uptake is how often an empty site gains it for at least a second. Where the bound molecule stays that long, every collision is assumed to count, less any that a calculated saddle before that state turns back. Otherwise it's the collisions times the chance of its likeliest reaction that leaves its central atom there. It has a range where a product can fall back or carry that atom off, or where the whole molecule, if it ignored its neighbours, would fill most sites but leaves within a second, as the further step that uses that state up takes a second or no time. Where r²SCAN+rVV10 has a by-product leave within that second, its calculated exit is the further step, and gives no range.", "log10_of_the_precursor's_uptake_on_Ru(0001)_over_that_on_ZrO₂": {"rev-vdW-DF2": ["12.3 to 17.6", "11.1 to 18.0", "10.3 to 18.2"], "optB88-vdW": ["7.6 to 12.4", "7.3 to 13.8", "7.1 to 14.1"]}, "at_250_C": "By r²SCAN+rVV10, on Ru(0001) the precursor binds by 3.4 eV and stays, and is assumed to be taken up at every collision, which is an upper limit, as any barrier on its way in is left out. On Ru(0001) its bound state already has a bond far longer than in the gas, and so is partly reacted. On ZrO₂ the precursor is taken up by reacting (O–H* + Ru(PhEt)(Et-chd) → O–Ru(PhEt)(Et-chd·H)* (one of its paths)), at under 10^-10 s⁻¹, or at about 10^-5 s⁻¹ if the product of another path (O–H* + Ru(PhEt)(Et-chd) → O–Ru(PhEt)(Et-chd·H)* (one of its paths)), which can fall back, is used up at once. On ZrO₂ that reaction may have an easier way than the one that is given, so the rate may be too low. Its calculated uptake is at least tenfold faster on Ru(0001) by all 3 methods."}}